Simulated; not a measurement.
{"formula": "Hf2Ru5B2Sb", "space_group": "P4/mbm", "property": "relaxed structure and formation energy", "method": {"name": "r²SCAN", "program": "dft", "known_error": "On alloys and other crystals with few anions or none in our tests, it missed measured formation enthalpies by 0.05 eV per atom and volumes by 1.5% on average. Its competing phases and elements may have used any of our builds. Put on one zero, their energies agreed within 0.13 meV per atom in nine of ten, but about one magnetic run in fifty ended in another state."}, "notes": ["A learned potential took the relaxation's first steps, and DFT finished it. No distortion of lower symmetry was looked for, except any that an order of spins or orbitals brings, so the crystal may be unstable against one.", "The values with spin–orbit coupling rest on a further run, with no atom moved. All the others leave it out.", "The hull is built from a list of measured and predicted phases of these elements, in the same method. Most of those were relaxed by a learned potential and then loosely by DFT, which in a few left the potential's cell as it was.", "In our tests the cohesive energies of 22 transition metals missed by 0.4 eV per atom on average, and a compound carries its elements' errors in proportion.", "The states at the Fermi level are averaged over about 0.1 eV.", "A label such as Ru1 counts that element's sites, in the structure's order.", "Our list of phases has no other structure of this formula, so none was compared."], "structure": {"cell": {"a": 9.437, "c": 3.088}, "sites": [["Hf", "4g", 0.1751, 0.6751, 0], ["Ru", "2c", 0, 0.5, 0.5], ["Ru", "8j", 0.0707, 0.2196, 0.5], ["B", "4g", 0.379, 0.879, 0], ["Sb", "2a", 0, 0, 0]], "relaxed_in": "r²SCAN", "before_relaxation": {"source": "a guess, made by putting other elements into another crystal's structure, and relaxing or resizing it with learned potentials", "space_group": "P4/mbm", "cell": {"a": 9.44, "c": 3.096}, "sites": [["Hf", "4g", 0.1758, 0.6758, 0], ["Ru", "2c", 0, 0.5, 0.5], ["Ru", "8j", 0.0722, 0.2199, 0.5], ["B", "4g", 0.3793, 0.8793, 0], ["Sb", "2a", 0, 0, 0]]}}, "values": {"formation_energy_eV_per_atom": -0.676, "energy_above_hull_meV_per_atom": 0, "cohesive_energy_eV_per_atom": 6.59, "band_gap_eV": 0.0, "states_at_fermi_level_per_eV_per_atom": 0.29, "unenhanced_sommerfeld_coefficient_mJ_per_K2_per_mol_of_atoms": 0.68, "density_g_per_cm3": 12.15, "volume_Å3_per_atom": 13.75, "magnetic_order": "none", "formation_energy_with_spin_orbit_eV_per_atom": -0.675, "band_gap_with_spin_orbit_eV": 0.0, "states_at_fermi_level_with_spin_orbit_per_eV_per_atom": 0.29, "dimensions_of_bonding": 3, "is_polar": false, "nearest_neighbours_Å": {"Ru–B": 2.21, "Ru–Sb": 2.67, "Hf–B": 2.72}, "neighbours": {"Hf": "3 B (1 at 2.72 and 2 at 2.84 Å), 10 Ru (2 at 2.80, 4 at 2.88 and 4 at 2.96 Å) and 2 Hf at 3.09 Å", "Ru1": "4 B at 2.23 Å, 6 Ru (4 at 2.73 and 2 at 3.09 Å) and 4 Hf at 2.80 Å", "Ru2": "2 B at 2.21 Å (89° apart), 2 Sb at 2.67 Å, 6 Ru at 2.73 to 3.09 Å and 4 Hf (2 at 2.88 and 2 at 2.96 Å)", "B": "6 Ru (4 at 2.21 and 2 at 2.23 Å) and 3 Hf (1 at 2.72 and 2 at 2.84 Å)", "Sb": "8 Ru at 2.67 Å and 2 Sb at 3.09 Å"}, "shortest_distances_of_other_pairs_Å": {"Hf–Sb": 3.48}, "lowest_mixture_of_other_formulas": [{"formula": "Hf3Ru5B2", "space_group": "P4/mbm", "share_of_atoms": 0.5, "formation_energy_eV_per_atom": -0.73, "structure_is_by_analogy": true}, {"formula": "Hf2Ru5B4", "space_group": "Pbam", "share_of_atoms": 0.275, "formation_energy_eV_per_atom": -0.624, "structure_is_by_analogy": true}, {"formula": "RuSb2", "space_group": "Pnnm", "share_of_atoms": 0.15, "formation_energy_eV_per_atom": -0.286, "structure_is_from": "the Materials Project"}, {"formula": "Ru", "share_of_atoms": 0.075}], "energy_above_that_mixture_meV_per_atom": -97}, "notes_on_the_results": {"notes": ["The formation energy is relative to hcp Hf, hcp Ru, α-rhombohedral B and rhombohedral Sb.", "The relaxed crystal is itself among the listed phases, one built by analogy with a form of Hf₂TaRu₅B₂.", "No lower state came from starting with parallel spins.", "Its electrons could fill whole bands, but these overlap the next by at least 1.15 eV."]}, "run_times": {"relaxation_and_ground_state": ["The learned potential PET-MAD, first guess at the structure, which DFT may not use (20 atoms): 13 s on 4 vCPUs (AMD EPYC).", "r²SCAN single point, 4 runs (20 atoms): from 25 s (112 k-points, light settings) to 52 s (112 k-points, spin-polarised, light settings) on 4 vCPUs (Intel Xeon), summing to 2.5 min.", "r²SCAN single point (20 atoms, 324 k-points): 16 s on 16 vCPUs (Intel Xeon).", "r²SCAN relaxation (20 atoms, 144 k-points, 5 steps): 44 s on 16 vCPUs (Intel Xeon).", "r²SCAN single point with band energies (20 atoms, 162 k-points, bands at 114 k-points): 33 s on 16 vCPUs (Intel Xeon).", "r²SCAN single point with density of states (20 atoms, 90 k-points, 720-point k-mesh for the density of states): 20 s on 16 vCPUs (Intel Xeon).", "r²SCAN+SOC single point with density of states (20 atoms, 90 k-points, 720-point k-mesh for the density of states): 39 s on 16 vCPUs (AMD EPYC).", "Together these used 52 vCPU-minutes."]}}